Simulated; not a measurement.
{"formula": "K7O2Cl3", "space_group": "I4/mmm", "property": "refractive index and optical absorption", "method": {"name": "r²SCAN+rVV10 by independent particles, moved to HSE06's gap, without excitons, local fields, phonons or spin–orbit coupling", "program": "dft", "known_error": "In our tests on 54 crystals with direct gaps over 1.2 eV, it missed the refractive index measured below the gap by 3% on average, while Abbe numbers were about a quarter too high, and absorption near the edge was often only half the measured."}, "notes": ["The onsets share the error of HSE06's gap. In our tests on 150 semiconductors to which it gave 1 to 4 eV, HSE06 missed the measured gap by 0.3 eV on average, and was up to about 1 eV too narrow in ionic ones.", "The remaining notes are on the crystal's structure and ground state.", "The gap in r²SCAN+rVV10 is typically 20 to 30% too narrow, by our tests."], "structure": {"cell": {"a": 5.069, "c": 25.783}, "sites": [["K", "2a", 0, 0, 0], ["K", "4e", 0, 0, 0.1964], ["K", "8g", 0, 0.5, 0.0969], ["O", "4e", 0, 0, 0.0999], ["Cl", "2b", 0, 0, 0.5], ["Cl", "4e", 0, 0, 0.3176]], "relaxed_in": "r²SCAN+rVV10", "starting_structure": "a calculated one from the Alexandria database"}, "values": {"refractive_index_at_long_wavelengths": 1.57, "electronic_permittivity": 2.47, "refractive_index_at_589_nm": 1.62, "refractive_index_at_589_nm_by_polarisation": {"across c": 1.62, "along c": 1.63}, "birefringence_at_long_wavelengths": 0.016, "birefringence_at_589_nm": 0.01, "abbe_number": null, "onset_of_direct_absorption_at_1_per_μm_eV": 2.36, "onset_above_band_gap_eV": 0.14, "onset_of_direct_absorption_at_10_per_μm_eV": 6.22, "direct_absorption_at_589_nm_per_μm": 0, "efficiency_of_an_ideal_solar_cell_0.5_μm_thick_by_direct_absorption_percent": 13.5}, "ground_state": {"method": "r²SCAN+rVV10", "program": "dft", "energy_above_hull_meV_per_atom": 36, "magnetic_order": "none"}, "notes_on_the_results": {"notes": ["Every transition is moved up by 0.94 eV, which makes the least direct gap 2.22 eV, as in HSE06. That is also its band gap.", "The transition across r²SCAN+rVV10's least direct gap, at Γ, is weak: its Kane energy 2|p|²/m is 0.25 eV, as a mean over polarisations (0.37 across c and 0.00 along c). That is summed over the 2 transitions within about 0.03 eV of the lowest. No transition at that point up to 3.0 eV higher has a mean Kane energy of 1 eV.", "Some polarisation reaches 1 per μm at 2.27 eV, and at 2.52 eV all of them do, a spread of 0.26 eV. By axis, it is first reached at 2.27 eV across c and 2.52 eV along c.", "Up to 9 eV, the mean ε₂, smoothed by 0.1 eV, has a peak of 2.1 at 8.9 eV.", "The mean index rises by 0.0355 from 656 to 486 nm, for an Abbe number of 17.6, which doesn't count, since the crystal absorbs at or near those wavelengths.", "Sunlight (AM1.5G) offers 10.4 mA/cm² above the band gap of 2.22 eV, of which a film 500 nm thick on a mirror, with no reflection at its front, absorbs 7.7. With only the radiative loss of a perfect absorber with that gap, a film's efficiency would be 13.5%."]}, "run_times": {"this_property": ["HSE06 single point with band energies (12 atoms, 64 k-points, bands at 1 k-point): 30 s on 16 vCPUs (AMD EPYC).", "r²SCAN+rVV10 single point with independent-particle optics (12 atoms, 64 k-points, 108 bands, k·p interpolation between the k-points): 45 s on 4 vCPUs (Intel Xeon).", "r²SCAN+rVV10 single point with independent-particle optics (12 atoms, 64 k-points, 1 k-point for the optics, 19 empty bands): 31 s on 4 vCPUs (Intel Xeon).", "Together these used 13 vCPU-minutes."]}}